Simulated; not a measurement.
{"formula": "(NH4)2V(NH3)Cl5", "space_group": "Pnma", "property": "magnetic ground state among collinear orders", "method": {"name": "r²SCAN+U+rVV10 (U = 1 eV on V)", "program": "dft", "known_error": "On oxides and halides with a U in our tests, it told rightly whether a magnet has a net moment or is an antiferromagnet in 158 of 184, missed measured ordered moments by 0.3 μB on average, and gave an order to 10 of 11 that really have none. Its competing phases and elements may have used any of our builds. Put on one zero, their energies agreed within 0.13 meV per atom in nine of ten, but about one magnetic run in fifty ended in another state."}, "notes": ["The moments are spins alone, and a site's is that within a sphere whose radius is about 0.4 of its atom's shortest bond.", "In our tests on oxides, the gap in r²SCAN with a U missed measured ones by 0.5 eV on average, and was about as often too wide as too narrow."], "caution": "Some of these results are doubtful; see the notes after them.", "values": {"magnetic_order": "antiferromagnetic", "kind_of_order_is_decided_in_this_method": true, "net_moment_μB_per_formula_unit": 0.0, "site_moments_μB": {"V": [1.62, -1.62]}, "list_of_orders": [{"order": "the ground state's order (spins opposed in all of the V–V pairs at 6.55 Å and none at 6.71 Å)", "energy_meV_per_magnetic_atom": -0.7}, {"order": "spins opposed in half of the V–V pairs at 6.55 Å and all at 6.71 Å", "energy_meV_per_magnetic_atom": -0.6}, {"order": "spins opposed in none of the V–V pairs at 6.55 Å and 3/4 at 6.71 Å", "energy_meV_per_magnetic_atom": -0.6}, {"order": "spins opposed in half of the V–V pairs at 6.55 Å and 3/4 at 6.71 Å", "energy_meV_per_magnetic_atom": -0.6}, {"order": "parallel spins", "energy_meV_per_magnetic_atom": 0}]}, "structure": {"cell": {"a": 13.33, "b": 10.597, "c": 6.709}, "sites": [["V", "4c", 0.1098, 0.25, 0.1875], ["N", "4c", 0.4893, 0.25, 0.5169], ["N", "8d", 0.1376, 0.5029, 0.6645], ["H", "4c", 0.4213, 0.25, 0.4468], ["H", "8d", 0.0118, 0.6726, 0.1069], ["H", "8d", 0.0647, 0.5121, 0.7123], ["H", "8d", 0.1376, 0.5001, 0.5107], ["H", "8d", 0.1684, 0.0788, 0.7213], ["H", "8d", 0.1784, 0.5791, 0.7131], ["Cl", "4c", -0.001, 0.25, 0.459], ["Cl", "4c", 0.2148, 0.25, 0.9023], ["Cl", "4c", 0.254, 0.25, 0.3934], ["Cl", "8d", 0.1062, 0.0199, 0.1837]], "relaxed_in": "r²SCAN+U+rVV10 (U = 1 eV on V)", "starting_structure": "a calculated one from the Materials Project"}, "ground_state": {"method": "r²SCAN+U+rVV10", "program": "dft", "energy_above_hull_meV_per_atom": 0}, "notes_on_the_results": {"notes": ["By their coarse meshes of k-points, the list's energies can be several meV off.", "The lowest orders that were compared lie within 1 meV per magnetic atom of each other, so in this method the crystal would order only below about 10 K, if at all, unless other pairs of spins couple more strongly.", "Spins are opposed in all of the V–V pairs at 6.55 Å and in none at 6.71 Å. The spins form alternating (010) layers, 5.3 Å apart. With its spins parallel, the net moment is 2.00 μB per formula unit, which counts the spin outside the spheres too.", "This is the lowest state found from 13 collinear starts. The list's distances and energies, per V, are from rougher runs with fewer k-points, on the structure relaxed from parallel spins. With the full k-points, and relaxed only where that promised a gain, this state lies 0.7 meV per V below parallel spins. Relaxing this order promised next to no gain, so its structure is the one to which the parallel start relaxed. The list leaves out further states, from −0.5 up.", "The electrons with a U may settle in several states, and this is the lowest that a search found in this cell. A run that starts from free atoms' orbitals, with high parallel spins, ends instead in another insulating state. That lies 3 meV per atom above the lowest state that a search of the orbitals finds, with both on a starting guess that a learned potential had relaxed and DFT hadn't."]}}